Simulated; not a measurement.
{"formula": "Sr2AsI", "space_group": "R-3m", "property": "electric field gradients and quadrupole couplings", "method": {"name": "r²SCAN+rVV10", "program": "dft", "known_error": "In our tests on 74 crystals, 83 quadrupole couplings of various elements lay typically 10% from the measured ones, and within 25% four times in five, though small ones can be far off."}, "notes": ["The gradients are for atoms at rest. Vzz is the tensor's principal value of largest size. A coupling is the size of eQVzz/h, for the isotope's tabulated quadrupole moment Q (Stone, IAEA, INDC(NDS)-0833, 2021).", "Spin–orbit coupling is left out, which can move the gradients at and beside I. In our tests it moved some heavy elements' by next to nothing, and Bi's in Bi₂Se₃ by over half.", "The remaining notes are on the crystal's structure and ground state.", "The gap in r²SCAN+rVV10 is typically 20 to 30% too narrow, by our tests."], "structure": {"cell": {"a": 4.588, "c": 23.304}, "sites": [["Sr", "6c", 0, 0, 0.2667], ["As", "3a", 0, 0, 0], ["I", "3b", 0, 0, 0.5]], "relaxed_in": "r²SCAN+rVV10", "starting_structure": "a calculated one, made by putting other elements into a structure from the Materials Project or the Crystallography Open Database and relaxing it with the learned potential PET-OMat"}, "values": {"sites": {"Sr": {"Vzz_1e21_V_per_m2": 3.26, "asymmetry": 0.0, "isotope": "87Sr", "quadrupole_coupling_size_MHz": 24.1, "highest_NQR_line_MHz": 4.01}, "As": {"Vzz_1e21_V_per_m2": 3.64, "asymmetry": 0.0, "isotope": "75As", "quadrupole_coupling_size_MHz": 27.4, "highest_NQR_line_MHz": 13.7}, "I": {"Vzz_1e21_V_per_m2": 0.131, "asymmetry": 0.0, "Vzz_axis": "along c", "isotope": "127I", "quadrupole_coupling_size_MHz": 2.18, "highest_NQR_line_MHz": 0.654}}}, "ground_state": {"method": "r²SCAN+rVV10", "program": "dft", "energy_above_hull_meV_per_atom": 0, "magnetic_order": "none"}, "notes_on_the_results": {"notes": ["By Löwdin's projections, I's p orbital along the axis of Vzz holds 1.75 electrons, and the two across it 1.78 each on average. These counts move charge from anions to cations, so they compare only between sites with like neighbours, and to about 0.03 electron. In our tests an imbalance of under 0.2 electron followed the gradient poorly."]}, "run_times": {"this_property": ["r²SCAN+rVV10 single point with electric field gradients (4 atoms, 256 k-points): 11 s on 4 vCPUs (Intel Xeon).", "r²SCAN+rVV10 single point (4 atoms, 256 k-points): 16 s on 4 vCPUs (Intel Xeon).", "Together these used 1.8 vCPU-minutes."]}}